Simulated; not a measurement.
{"formula": "Sr5Ti2N6", "space_group": "P-1", "property": "relaxed structure and formation energy", "method": {"name": "r²SCAN", "program": "dft", "known_error": "On compounds other than oxides and halides in our tests, it missed measured formation enthalpies by 0.06 eV per atom and volumes by 1.6% on average. Its competing phases and elements may have used any of our builds. Put on one zero, their energies agreed within 0.13 meV per atom in nine of ten, but about one magnetic run in fifty ended in another state."}, "notes": ["A learned potential took the relaxation's first steps, and DFT finished it. No distortion of lower symmetry was looked for, except any that an order of spins or orbitals brings, so the crystal may be unstable against one.", "The hull is built from a list of measured and predicted phases of these elements, in the same method. Most of those were relaxed by a learned potential and then loosely by DFT, which in a few left the potential's cell as it was.", "In our tests the cohesive energies of 22 transition metals missed by 0.4 eV per atom on average, and a compound carries its elements' errors in proportion.", "A label such as Sr1 counts that element's sites, in the structure's order.", "The formation energy is relative to fcc Sr (ferromagnetic in r²SCAN, unlike the real metal; the moments lower that metal by about 8 meV per Sr atom), ω-Ti (lower in r²SCAN than its usual form) and N₂ molecules.", "The gap in r²SCAN is typically 20 to 30% too narrow, by our tests."], "caution": "Some of these results are doubtful; see the notes after them.", "structure": {"cell": {"a": 6.194, "b": 9.22, "c": 9.28, "alpha": 106.29, "beta": 103.01, "gamma": 107.67}, "sites": [["Sr", "2i", 0.0352, 0.2096, 0.0392], ["Sr", "2i", 0.1429, 0.3536, 0.4402], ["Sr", "2i", 0.1862, 0.9339, 0.3969], ["Sr", "2i", 0.1872, 0.4922, 0.8554], ["Sr", "2i", 0.4422, 0.0901, 0.871], ["Ti", "2i", 0.4226, 0.6497, 0.3034], ["Ti", "2i", 0.4582, 0.7422, 0.7044], ["N", "2i", 0.2209, 0.6713, 0.136], ["N", "2i", 0.2396, 0.7654, 0.8127], ["N", "2i", 0.2565, 0.0637, 0.1928], ["N", "2i", 0.2587, 0.1912, 0.65], ["N", "2i", 0.2822, 0.6835, 0.4763], ["N", "2i", 0.4503, 0.4344, 0.262]], "relaxed_in": "r²SCAN", "before_relaxation": {"source": "a guess, made by putting other elements into another crystal's structure, and relaxing or resizing it with learned potentials", "space_group": "P-1", "cell": {"a": 6.178, "b": 9.231, "c": 9.318, "alpha": 106.11, "beta": 102.92, "gamma": 108.36}, "sites": [["Sr", "2i", 0.0347, 0.2095, 0.0396], ["Sr", "2i", 0.1384, 0.3525, 0.4392], ["Sr", "2i", 0.1862, 0.9338, 0.3975], ["Sr", "2i", 0.1893, 0.4944, 0.8573], ["Sr", "2i", 0.4362, 0.0882, 0.8668], ["Ti", "2i", 0.4225, 0.6493, 0.3041], ["Ti", "2i", 0.4606, 0.7422, 0.7037], ["N", "2i", 0.2221, 0.6714, 0.1367], ["N", "2i", 0.2433, 0.7664, 0.8127], ["N", "2i", 0.2494, 0.0639, 0.1952], ["N", "2i", 0.2591, 0.1883, 0.6487], ["N", "2i", 0.278, 0.6809, 0.4764], ["N", "2i", 0.4496, 0.4345, 0.2628]]}}, "values": {"formation_energy_eV_per_atom": -1.303, "energy_above_hull_meV_per_atom": 0, "cohesive_energy_eV_per_atom": 4.92, "band_gap_eV": 1.9, "gap_is_direct": false, "least_direct_gap_eV": 2.16, "density_g_per_cm3": 4.5, "volume_Å3_per_atom": 17.54, "magnetic_order": "none", "dimensions_of_bonding": 3, "is_polar": false, "nearest_neighbours_Å": {"Ti–N": 1.86, "Sr–N": 2.44}, "neighbours": {"Sr1": "5 N at 2.44 to 2.70 Å", "Sr2": "7 N (6 at 2.61 to 2.94 and 1 at 3.37 Å) and 5 Ti at 3.18 to 3.48 Å [1 more N at 3.61 Å]", "Sr3 and Sr5": "5 N at 2.52 to 3.01 Å [more N from 3.48 Å]", "Sr4": "6 N (4 at 2.55 to 2.70 and 2 at 3.11 to 3.30 Å) and 1 Ti at 3.26 Å", "Ti1 and Ti2": "4 N at 1.86 to 1.99 Å [TiN₄ tetrahedron, angles 105 to 118°]", "N1, N2 and N4": "1 Ti at 1.86 to 1.93 Å and 5 Sr at 2.44 to 3.11 Å", "N3": "1 Ti at 1.90 Å and 5 Sr (4 at 2.56 to 2.73 and 1 at 3.37 Å)", "N5": "2 Ti at 1.98 and 1.99 Å (125° apart) and 4 Sr (2 at 2.80, 1 at 2.86 and 1 at 3.30 Å)", "N6": "2 Ti at 1.96 and 1.98 Å (161° apart) and 4 Sr at 2.67 to 2.94 Å"}, "shortest_distances_of_other_pairs_Å": {"Sr–Sr": 3.34, "Ti–Ti": 3.52}, "lowest_mixture_of_other_formulas": [{"formula": "Sr4TiN4", "space_group": "P-1", "share_of_atoms": 0.692, "formation_energy_eV_per_atom": -1.145, "structure_is_from": "the Materials Project"}, {"formula": "SrTiN2", "space_group": "P4/nmm", "share_of_atoms": 0.308, "formation_energy_eV_per_atom": -1.609, "structure_is_from": "the Materials Project"}], "energy_above_that_mixture_meV_per_atom": -15}, "notes_on_the_results": {"notes": ["Through its 5 to 7 N, each Sr shares faces with 1 to 2 Sr, edges with 3 to 5 Sr and 1 to 5 Ti, and corners with 6 to 11 Sr and 1 to 4 Ti. Through its 4 N, each Ti shares edges with 6 Sr, and corners with 6 Sr and 2 Ti (Ti–N–Ti 125 to 161°).", "Learned potentials relaxed some other structures of this formula and put them higher, and DFT didn't calculate them, so one may still be lower. The nearest is in space group C2/c, and is estimated to lie about 35 meV per atom higher.", "The relaxed crystal is itself among the listed phases, one built by analogy with a form of Ba₅Ti₂N₆.", "No moments survive from a start with parallel spins.", "The band gap is indirect, from the zone-boundary point k = (0, 0.5, −0.5) to Γ. The least direct gap lies at Γ. Here k is in the reciprocal axes of the conventional cell."]}, "run_times": {"relaxation_and_ground_state": ["The learned potential PET-MAD, first guess at the structure, which DFT may not use (26 atoms): 13 s on 4 vCPUs (AMD EPYC).", "r²SCAN single point, 2 runs (26 atoms): 19 s (24 k-points, spin-polarised) and 30 s (96 k-points) on 16 vCPUs (AMD EPYC).", "r²SCAN relaxation (26 atoms, 24 k-points, 6 steps): 15 s on 16 vCPUs (AMD EPYC).", "r²SCAN single point with band energies, 2 runs (26 atoms, 24 k-points): 12 s (bands at 29 k-points) and 28 s (bands at 116 k-points) on 16 vCPUs (AMD EPYC).", "Together these used 29 vCPU-minutes."]}}